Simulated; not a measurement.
{"formula": "La2InGaSe5", "space_group": "Cmc2_1", "property": "effective masses", "method": {"name": "r²SCAN+rVV10 without spin–orbit coupling or phonons, as the bare bands' conductivity masses, averaged over each edge's carriers at 300 K", "program": "The DFT code and BoltzTraP2 26.3.1", "known_error": "In our tests against HSE06 with spin–orbit coupling, r²SCAN's mean masses were 8% off for the electrons of 12 semiconductors and 13% off for the holes of nine, which were mostly too light."}, "notes": ["A carrier's mass is the harmonic mean over directions.", "The distance to the next band is the least at one k-point, among the states within 0.1 eV of the edge.", "Coordinates of k are in the reciprocal axes of the conventional cell."], "caution": "The crystal's structure or ground state is in some doubt; see the notes after the results.", "values": {"electron_mass_mₑ": 0.36, "electron_masses_by_direction_mₑ": {"along a": 0.17, "along c": 0.72, "along b": 1.1}, "electron_density_of_states_mass_mₑ": 0.45, "effective_density_of_conduction_states_at_300_K_per_cm3": 7.6e+18, "conduction_bottom_at": "Γ", "distance_to_the_next_conduction_band_eV": 0.42, "hole_mass_mₑ": 1.1, "hole_masses_by_direction_mₑ": {"along c": 0.66, "along a": 1.2, "along b": 3.2}, "hole_density_of_states_mass_mₑ": 1.9, "effective_density_of_valence_states_at_300_K_per_cm3": 6.3e+19, "valence_top_at": "near k = (0, 0, 0.33)", "distance_to_the_next_valence_band_eV": 0.0}, "structure": {"cell": {"a": 4.035, "b": 21.057, "c": 11.903}, "sites": [["La", "4a", 0, 0.0896, 0], ["La", "4a", 0, 0.1198, 0.3717], ["In", "4a", 0, 0.2229, 0.6643], ["Ga", "4a", 0, 0.4365, 0.2388], ["Se", "4a", 0, 0.048, 0.6239], ["Se", "4a", 0, 0.3, 0.9764], ["Se", "4a", 0, 0.3425, 0.3497], ["Se", "4a", 0, 0.3756, 0.6737], ["Se", "4a", 0, 0.4919, 0.8998]], "relaxed_in": "r²SCAN+rVV10", "starting_structure": "a calculated one from the Alexandria database"}, "ground_state": {"method": "r²SCAN+rVV10", "program": "dft", "energy_above_hull_meV_per_atom": 115, "magnetic_order": "none"}, "notes_on_the_results": {"notes": ["The remaining notes are on the crystal's structure and ground state.", "At its size, the gap in r²SCAN+rVV10 is typically 20 to 40% too narrow, by our tests, and can be under half the real one."]}, "run_times": {"this_property": ["r²SCAN+rVV10 single point with band energies, 6 runs (18 atoms, 80 k-points): from 27 s (bands at 28 k-points) to 2.1 min (bands at 320 k-points) on 16 vCPUs (AMD EPYC), summing to 8.6 min.", "BoltzTraP2, band interpolation and Boltzmann transport (18 atoms, 4 bands, 567 irreducible k-points): 21 s on 4 vCPUs (AMD EPYC).", "Together these used 2.3 vCPU-hours."]}}